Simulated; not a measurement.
{"series": "CH4* → CH3* + H* on Al₃Ti(110)", "what_changes": "the layer that covers the face", "about": "These values are gathered from the members' own records, and the series may have further members that aren't given here. A pair of members is compared in the methods that have both. The methods disagree on it if two put it in opposite orders, each by more than any stated margin, and it's otherwise too close to tell if one is within that margin. Signs are counted likewise. A percentage is null where the mean size is within the margin. Agreement between methods doesn't show that they're right.", "quantities": [{"quantity": "the top above the free molecule, in eV", "methods_and_checks": ["Plane-wave PAW DFT. rev-vdW-DF2 made the structures and vibrations, from starts that learned potentials proposed, and r²SCAN+rVV10, optB88-vdW and RPBE are single points on those structures. optB88-vdW is close kin to rev-vdW-DF2, so their agreement shows little. RPBE has no dispersion, so it binds large fragments too weakly, to the slab and to each other. A star marks what is adsorbed. Energies are electronic, with no zero-point energy unless they say so. PET-MAD ran with D3 dispersion. A covered cell keeps its whole layer, and no barrier to getting through that is counted. Against 15 barriers of small molecules on Ru, Rh, Ir and NiAl, derived from measurements (three are those of functionals that match molecular beams, one of them RPBE), the mean absolute error was 0.41 eV (46% of the mean size) in rev-vdW-DF2, 0.50 (55%) in r²SCAN+rVV10, 0.35 (39%) in optB88-vdW and 0.16 (18%) in RPBE. On average rev-vdW-DF2 put the 7 from the gas 0.56 eV (77%) too low, the 5 splittings on the surface 0.29 eV (31%) too low and the 3 recombinations 0.28 eV (22%) too high. In rev-vdW-DF2, 29 differences between them of over 0.2 eV (0.87 on average) were 58% off, and 86% had the right sign. So rev-vdW-DF2 missed our pass mark (0.2 eV and 25%, with differences under 50% off and 85% right in sign). RPBE met it. Trends between faces are barely tested. No measured case had a halogen, a precursor or a large ligand, or was on Mo or a silicide. That check is of clean faces. Among spectators only two values were checked, water's binding among O on Ru and CO's barrier to burning among O on Rh (with 0.44 of a layer, against the measured 0.5), and the mean absolute error was 0.18 eV (20% of the mean size) in rev-vdW-DF2, 0.33 (37%) in r²SCAN+rVV10, 0.18 (21%) in optB88-vdW and 0.27 (30%) in RPBE. These are too few for a pass."], "members": [{"member": "none", "rev-vdW-DF2": 1.54, "r²SCAN+rVV10": 1.57, "optB88-vdW": 1.55, "RPBE": 1.9}, {"member": "CH3*, 12 in the cell, or 8.6 a nm²", "note": "Its own record lists doubts. ", "r²SCAN+rVV10": 2.63, "optB88-vdW": 2.71, "RPBE": 3.61}]}]}